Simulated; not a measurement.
{"formula": "Cs4UBr7", "space_group": "C2/m", "property": "orbital make-up of the electronic states", "method": {"name": "r²SCAN+U (U = 1 eV on uranium), with Löwdin's projections of the states", "program": "dft", "known_error": "We haven't tested it with a U on an f shell, and without a U another choice of orbitals often changes a share by 10 to 60% of itself, and typically moves a centre by 0.1 eV, or by 0.3 for an early metal's d and 0.7 for a metal's p."}, "notes": ["The DFT code projects the states on free atoms' orbitals, made orthogonal by Löwdin's method, and our own script averages over energy, so counts and shares are approximate.", "A shell's centre is the mean energy of the middle 80% of its filled states, over all its element's atoms, and its marks are the means around their 10% and 90% points. Its count includes its share of the bonds, so a formally empty shell has one too.", "Energies are from the valence-band top, and states are counted down to −12 eV, or −17 for Cs 5p, U 6d and Br 4p. A shell may have gaps between its marks, so its centre is a mean and needn't be a level. Weight in a distant band can pull a mark far out, and the centre too.", "The U lowers the filled states of the shell that it acts on and raises the empty ones, so these figures depend on its size.", "In reality the 5f states of U are much changed by spin–orbit coupling and by correlation, which are left out, so their figures are only a rough guide.", "The shares of the highest filled and the lowest empty state are means over any states that are degenerate with them. Those within 0.3 eV can differ, since a flatter band nearby can outweigh that state.", "The rest of the states lies in shells that aren't named, such as most elements' outer s, or in no orbital, as between the atoms. Most metals' empty p shells aren't projected on, so their neighbours' counts and shares take in part of that weight.", "The empty d shell of Cs isn't projected on, so the other atoms' shares take in part of that weight.", "The d shell of U is wide enough to take in part of the neighbours' states, so its weight in the filled states can be too high.", "These states are calculated without spin–orbit coupling, which would split Br 4p and Cs 5p.", "The remaining notes are on the crystal's structure and ground state.", "The ground state's moments on uranium are the spins alone, without the orbital moments that spin–orbit coupling brings. The real moments on uranium, and their order, may be quite different, or they may vanish.", "In our tests on UO₂, CeO₂ and CeF₃, the gap in r²SCAN+U was about 1 to 3 eV too narrow (against the measured gaps in Chen and Kaltsoyannis, J. Phys. Chem. C 126, 11426, 2022; Lukens et al., Chemical Science, 2023; and Itoh et al., Journal of Luminescence, 2009).", "With spin–orbit coupling a gap in r²SCAN+U is usually too narrow, so it needn't be nearer the real one than the gap without.", "r²SCAN+U can choose the wrong magnetic order, or give one to a crystal that really has none."], "caution": "The crystal's structure or ground state is in some doubt; see the notes after the results.", "structure": {"cell": {"a": 18.198, "b": 5.939, "c": 12.343, "beta": 124.19}, "sites": [["Cs", "4i", 0.2681, 0, 0.6559], ["Cs", "4i", 0.4249, 0, 0.237], ["U", "2a", 0, 0, 0], ["Br", "2b", 0, 0.5, 0], ["Br", "4i", 0.078, 0, 0.2774], ["Br", "4i", 0.1714, 0, 0.036], ["Br", "4i", 0.3613, 0, 0.4591]], "relaxed_in": "r²SCAN+U (U = 1 eV on uranium)", "starting_structure": "a calculated one from the Alexandria database"}, "values": {"filled_shells": {"Cs 5p": {"electrons_per_atom": 6.0, "centre_eV": -8.59, "lower_mark_eV": -8.7, "upper_mark_eV": -8.4}, "U 6d": {"electrons_per_atom": 1.8, "centre_eV": null, "lower_mark_eV": null, "upper_mark_eV": -3.1}, "U 5f": {"electrons_per_atom": 3.2, "centre_eV": -0.15, "lower_mark_eV": -1.9, "upper_mark_eV": 0.0}, "Br 4p": {"electrons_per_atom": 5.6, "centre_eV": -2.84, "lower_mark_eV": -4.2, "upper_mark_eV": -1.8}}, "shares_within_0.3_eV_of_the_valence_band_top_percent": {"U 5f": 95, "Br 4p": 5}, "shares_within_0.3_eV_of_the_conduction_band_bottom_percent": {"U 6d": 57, "U 5f": 28, "Br 4p": 8, "the rest": 7}, "shares_of_the_highest_filled_state_percent": {"U 5f": 93, "Br 4p": 7}, "shares_of_the_lowest_empty_state_percent": {"U 6d": 85, "Br 4p": 9, "the rest": 6}, "other_spins_edge_below_the_valence_band_top_eV": 1.71, "other_spins_edge_above_the_conduction_band_bottom_eV": 0.6, "top_and_bottom_have_opposite_spins": false}, "ground_state": {"method": "r²SCAN+U", "program": "dft", "energy_above_hull_meV_per_atom": 51, "magnetic_order": "ferromagnetic", "kind_of_order_is_decided_in_this_method": false}, "notes_on_the_results": {"notes": ["Part of U 6d lies far down, among the s bands, which pull its lower mark down to −15.4 eV, and can pull its centre too, which comes out at −5.44 eV, so neither is given as a value.", "The highest energy at which Cs 5p holds most of the states is −8.38 eV, and the next band begins 2.80 eV above that.", "The remaining notes are on the crystal's structure and ground state.", "The magnetic order is undecided, since the lowest states are too close to rank with confidence.", "The electrons with a U may settle in several states, and this is the lowest that a search found in this cell."]}, "run_times": {"this_property": ["r²SCAN+U single point with density of states (12 atoms, 5×5×5 k-mesh, 11×11×11 k-mesh for the density of states, spin-polarised): 4.3 min on 16 vCPUs (Intel Xeon)."]}}